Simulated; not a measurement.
{"property": "formation energy and charge levels of a defect in a 2D semiconductor or insulator", "host": "monolayer GaSe (GaSe type)", "formula": "GaSe", "defect": "an adatom of P", "symbol": "P_ad", "series": ["Adatoms on monolayer GaSe, with what is put in changing", "Monolayers with P as an adatom, with the host changing"], "method": "Plane-wave PAW DFT in our DFT code, on a free-standing monolayer that repeats only in its plane, with no symmetry and no vibrations. r²SCAN+rVV10 made 99 rough relaxations in a cell of 48 sites at one k-point, from different sites, remade bonds, random moves and net spins, and from the lowest neutral shapes among 120 relaxations in a learned potential. The search had no starts from the learned potential PET-MAD. In 3,051 other cases its starts gave a neutral form over 0.1 eV (4% of a typical gap) below the other first starts' in 1.0%, and such a form of another defect in 2.4%. That test covered only neutral states. r²SCAN+rVV10 relaxed the lowest few at each charge in the main cell of 144 sites at Γ, and HSE06, which has no dispersion here, relaxed the lowest few of those, and each charge's shape at the next. r²SCAN+rVV10 also tried HSE06's lowest. rev-vdW-DF2 relaxed only r²SCAN+rVV10's lowest, or failing that HSE06's. Each of these three functionals has its own lattice, which is held. Forces were brought under 0.025 eV/Å. The charges from −2 to +2 were tried. The screened hybrid is a single point on HSE06's structure. It is r²SCAN with a share of exact exchange that follows the sheet's calculated screening, from 13% at short range to 100% at long range. Spin–orbit coupling is only in the values that name it, which are single points with any moment along the normal. Each listed charge's lowest state in the main cell was tested by our DFT code's search for lower electronic states. A charged cell is corrected to a lone defect by our own form of the dielectric-slab correction (after Komsa and others, Phys. Rev. X 4, 031044), with r²SCAN+rVV10's static polarisabilities and the far atoms' potentials.", "lab_check_and_known_error": "This kind missed its lab check for levels, sites and ionisation energies, and passed it for the type of doping. The levels were measured by tunnelling in Mo and W dichalcogenides on substrates, while these sheets are free, and are themselves uncertain by 0.1 to 0.35 eV. With spin–orbit shifts added, HSE06's one-electron levels missed 21 measured depths by 0.30 eV on average (14% of the gap, against a mark of 10%), mostly by being shallower, and ordered 87% of clearly different pairs rightly. Its charge transition levels missed 12 by 0.29 eV (15%), the screened hybrid's by 0.27 (14%), and both ordered only 55% rightly. HSE06 had the measured type of doping in 24 of 26 cases, and the site, shape or spin in 10 of 14, some of them measured on thicker crystals, and two hosts' ionisation energies missed by 3% on average. Before doubtful measurements were set aside those were 25 of 29, 10 of 15 and, for three hosts, 6%. No formation energy was checked against a measurement. In r²SCAN+rVV10, and mostly in Mo and W dichalcogenides, a cell about twice as large moved formation energies and levels by 0.02 eV on average (under 1% of the mean energy or gap), though a shallow carrier's can move by 0.2. In that functional VASP repeated 49 formation energies to 0.02 eV on average (0.7% of their mean size), and 99 levels to under 0.01 eV (0.3% of the gap). In 59 cases from across this kind, a search with three times the starts found an HSE06 state that was over 0.1 eV lower (4% of a typical gap) at 10 of 195 charges, by up to 0.85 eV, though at none in a Mo or W dichalcogenide.", "definitions": "A defect counts as named while its guests stay near their sites and no other atom leaves its own by most of a bond. Other defects of the same atoms, such as swaps, weren't searched in full. Charge transition levels are thermodynamic, between the lowest shapes and spins found at each charge, and include the weakly screened energy of charging a sheet in vacuum. Of the band gaps, only the screened hybrid's and G₀W₀'s have that energy too, so a level just beyond another method's edge (a negative depth) can be inside a free sheet's gap. The screened hybrid's depths can be a few tenths of an eV too large, as its gap is mostly wider than G₀W₀'s and lacks spin–orbit coupling. A substrate or a dielectric would narrow the gap, and make donors and acceptors shallower. A carrier spreads over the cell if its mean weight on the outer half of the atoms is over 60% of that on all. A charge that is only such a carrier isn't counted, and a method that doesn't hold a charge has no value for its levels. A defect that is positive at mid-gap acts as a donor, and one that is negative as an acceptor, while a neutral one may still be a deep trap. There two charges are given where a level lies within 0.1 eV, and a neutral defect's spread carrier counts as given up. The screening length is 2π times the in-plane polarisability. One-electron levels are Kohn–Sham eigenvalues above that method's valence band, aligned by the far atoms with no charge correction. They're among the ten bands on either side of the last filled one, less those that spread over the cell. Without spin or spin–orbit coupling each holds two electrons. HSE06's solid reservoirs have r²SCAN+rVV10's cells, which are scaled to its own minimum unless they hold layers, chains or molecules. In a limit that is rich in one of the host's elements, the monolayer sets the other's, and no further compound is considered. A method in which the monolayer is unstable against its elements has no such limits. Heights count from the bent sheet, and nearest atoms are in Å from the defect's middle, with z along the normal. Moments are Hirshfeld's. A small v is a vacancy.", "notes": ["In HSE06 and r²SCAN+rVV10 neutral P_ad is metastable, since the same atoms are lower as another defect, which is described at the end. No barrier between them was calculated, and no other neutral value is of that form.", "P_ad(0) is counted, in r²SCAN+rVV10 and the runs that start from it, with another shape. There: One Se lies 1.06 Å outwards and 1.07 Å sideways from a site of Se, with 1 P at 2.18 Å and 1 Ga at 2.43 Å. From it, that site's other neighbours are 2 Ga at 3.61 Å. One P lies 0.52 Å outwards and 1.04 Å sideways from a site of Se, with 1 Se at 2.18 Å and 2 Ga at 2.42 Å.", "In r²SCAN+rVV10 the level to the charge -2 lies well inside the conduction band, and isn't listed."], "host_values": {"lattice_constants_Å": {"HSE06": [3.776], "r²SCAN+rVV10": [3.751], "rev-vdW-DF2": [3.793]}, "bonds_in_HSE06_Å": {"Ga–Ga": [2.46], "Ga–Se": [2.47]}, "band_gap_eV": {"HSE06": 2.85, "screened hybrid": 3.74, "r²SCAN+rVV10": 2.59, "rev-vdW-DF2": 1.86, "r²SCAN+rVV10 with spin–orbit coupling": 2.57, "G₀W₀ from r²SCAN, on HSE06's structure": 3.68}, "valence_band_from_the_vacuum_eV": {"HSE06": -6.31, "screened hybrid": -6.79, "r²SCAN+rVV10": -6.08, "rev-vdW-DF2": -6.02, "r²SCAN+rVV10 with spin–orbit coupling": -6.06}, "static_screening_length_in_r²SCAN+rVV10_Å": 37.5, "carriers_trapped_by_the_perfect_sheet": {"about": "In the same cells and methods, the sheet with no defect was searched for a pair of holes or of electrons that traps itself, from joined atoms and broken bonds, and in HSE06 for a single carrier, from a few distortions. A positive depth means that they are lower trapped than in the band, and a negative one that the state is metastable. No barrier to trapping was calculated, and none of this was checked against a measurement.", "states": [{"carriers": "two electrons", "structure_in_HSE06": "One Ga lies 0.44 Å inwards and 0.91 Å sideways from a site of Ga, with 2 Ga at 2.42 and 2.65 Å and 2 Se at 2.49 Å. From it, that site's other neighbours are 1 Se at 3.48 Å. One Ga lies 0.45 Å inwards and 0.92 Å sideways from a site of Ga, with 2 Ga at 2.42 and 2.65 Å and 2 Se at 2.48 and 2.50 Å. From it, that site's other neighbours are 1 Se at 3.50 Å. Those two sites are 4.51 Å apart.", "transition": "(0/-2)", "below_the_conduction_band_eV": {"HSE06": -0.55, "screened hybrid": -0.11, "r²SCAN+rVV10": -0.57}}, {"carriers": "a hole", "structure_in_HSE06": "No bond is made or broken. The largest moment is 0.08 μB, on Se.", "transition": "(+1/0)", "above_the_valence_band_eV": {"HSE06": -0.27, "screened hybrid": 0.17}}, {"carriers": "two holes", "structure_in_HSE06": "Of the host's atoms, these have drawn apart: Ga–Ga from 2.46 to 4.26 Å.", "transition": "(+2/0)", "above_the_valence_band_eV": {"HSE06": -0.57, "screened hybrid": -0.21, "r²SCAN+rVV10": -0.91}}]}, "formation_energy_eV_per_formula_unit": {"HSE06": -1.42, "r²SCAN+rVV10": -1.26, "rev-vdW-DF2": -1.06}}, "formation_energy_when_neutral_eV": {"caution": "Some of these results are doubtful; see the notes after them.", "from black P": {"HSE06": 2.77, "r²SCAN+rVV10": 2.84, "rev-vdW-DF2": 2.54}, "notes_on_the_results": {"caution": ["At the charge 0, r²SCAN+rVV10 has another shape or spin than HSE06, and rev-vdW-DF2 starts from that. At the charge 0 the same atoms were 1.1 eV lower as another defect, in HSE06, which isn't counted."]}}, "energy_released_as_the_free_neutral_atom_joins_the_sheet_eV": {"HSE06": 0.57, "r²SCAN+rVV10": 0.71, "rev-vdW-DF2": 1.11}, "charge_with_the_Fermi_level_at_mid_gap": {"HSE06": "-1", "screened hybrid": "-1", "r²SCAN+rVV10": "-1", "rev-vdW-DF2": "0 or -1"}, "charges_stable_within_the_gap": {"HSE06": [1, 0, -1], "screened hybrid": [1, 0, -1]}, "charge_transition_levels": [{"transition": "(+2/+1)", "caution": "Some of these results are doubtful; see the notes after them.", "from_the_vacuum_eV": {"HSE06": -6.93, "screened hybrid": -7.1, "r²SCAN+rVV10": -6.98, "rev-vdW-DF2": -6.74, "r²SCAN+rVV10 with spin–orbit coupling": -6.98}, "above_the_valence_band_eV": {"HSE06": -0.61, "screened hybrid": -0.31, "r²SCAN+rVV10": -0.9, "rev-vdW-DF2": -0.73, "r²SCAN+rVV10 with spin–orbit coupling": -0.92}, "below_the_conduction_band_eV": {"HSE06": 3.46, "screened hybrid": 4.04, "r²SCAN+rVV10": 3.49, "rev-vdW-DF2": 2.59, "r²SCAN+rVV10 with spin–orbit coupling": 3.49}, "notes_on_the_results": {"caution": ["In HSE06 and the screened hybrid the perfect sheet's own level for trapped holes is deeper than this one or within 0.2 eV of it, so in this step the defect holds them little better, if at all. At the charge +1 the same atoms were 0.4 eV lower as another defect, in r²SCAN+rVV10's rough search, which isn't counted."]}}, {"transition": "(+1/0)", "caution": "Some of these results are doubtful; see the notes after them.", "from_the_vacuum_eV": {"HSE06": -5.65, "screened hybrid": -5.71, "r²SCAN+rVV10": -5.63, "rev-vdW-DF2": -5.93, "r²SCAN+rVV10 with spin–orbit coupling": -5.63}, "above_the_valence_band_eV": {"HSE06": 0.66, "screened hybrid": 1.08, "r²SCAN+rVV10": 0.45, "rev-vdW-DF2": 0.09, "r²SCAN+rVV10 with spin–orbit coupling": 0.43}, "below_the_conduction_band_eV": {"HSE06": 2.19, "screened hybrid": 2.65, "r²SCAN+rVV10": 2.14, "rev-vdW-DF2": 1.77, "r²SCAN+rVV10 with spin–orbit coupling": 2.14}, "notes_on_the_results": {"caution": ["At the charge 0, r²SCAN+rVV10 has another shape or spin than HSE06, and rev-vdW-DF2 starts from that. At the charge +1 the same atoms were 0.4 eV lower as another defect, in r²SCAN+rVV10's rough search, which isn't counted. At the charge 0 the same atoms were 1.1 eV lower as another defect, in HSE06, which isn't counted."]}}, {"transition": "(0/-1)", "caution": "Some of these results are doubtful; see the notes after them.", "from_the_vacuum_eV": {"HSE06": -5.13, "screened hybrid": -5.16, "r²SCAN+rVV10": -5.1, "rev-vdW-DF2": -5.16, "r²SCAN+rVV10 with spin–orbit coupling": -5.09}, "above_the_valence_band_eV": {"HSE06": 1.18, "screened hybrid": 1.63, "r²SCAN+rVV10": 0.98, "rev-vdW-DF2": 0.86, "r²SCAN+rVV10 with spin–orbit coupling": 0.96}, "below_the_conduction_band_eV": {"HSE06": 1.67, "screened hybrid": 2.1, "r²SCAN+rVV10": 1.61, "rev-vdW-DF2": 1.0, "r²SCAN+rVV10 with spin–orbit coupling": 1.6}, "notes_on_the_results": {"caution": ["At the charge 0, r²SCAN+rVV10 has another shape or spin than HSE06, and rev-vdW-DF2 starts from that. At the charge 0 the same atoms were 1.1 eV lower as another defect, in HSE06, which isn't counted. At the charge -1 the same atoms were 1.0 eV lower as another defect, in r²SCAN+rVV10's rough search, which isn't counted."]}}], "agreement_of_the_methods": "HSE06, r²SCAN+rVV10 and rev-vdW-DF2 agree on the sign of the formation energy from the elements, and span 0.30 eV, or 11% of the largest. HSE06, screened hybrid, r²SCAN+rVV10 and rev-vdW-DF2 agree on its charge at mid-gap, though a level lies close to there. From the vacuum, the 4 functionals' (+2/+1) levels span 0.36 eV, or 13% of HSE06's gap. From the vacuum, the 4 functionals' (+1/0) levels span 0.30 eV, or 11% of HSE06's gap. From the vacuum, the 4 functionals' (0/-1) levels span 0.06 eV, or 2% of HSE06's gap.", "states": [{"charge": 2, "method": "HSE06", "net_spin_μB": 1, "structure": "One P lies 1.44 Å beyond the sheet's outer plane of atoms, bridging two atoms, with 2 Se at 2.30 Å.", "largest_moments_μB": ["P 0.70", "Se 0.05", "Se 0.05"], "Bader_charges_e": ["P +0.46"], "one_electron_levels_in_the_gap_eV": {"HSE06": ["1.63: up, empty, 39% on Ga, 34% on Se, 26% on P", "2.08: up, empty, 47% on Ga, 30% on Se, 23% on P", "0.95: down, empty, 60% on P, 22% on Se, 18% on Ga", "1.79: down, empty, 40% on Ga, 33% on Se, 26% on P", "2.18: down, empty, 50% on Ga, 30% on Se, 20% on P"], "r²SCAN+rVV10 with spin–orbit coupling": ["0.50: empty", "1.09: empty", "1.29: empty", "1.60: empty", "1.70: empty", "2.42 (×3): empty", "2.46 (×3): empty"]}, "charge_correction_eV": 2.98, "nearest_atoms": ["P 0.00 0.00 3.72", "Se 0.86 1.49 2.19", "Se -0.85 -1.49 2.19", "Ga 1.19 -0.69 0.92", "Se -2.89 1.67 2.37", "Se 2.90 -1.67 2.33"]}, {"charge": 1, "method": "HSE06", "net_spin_μB": 2, "structure": "One P lies 1.97 Å beyond the sheet's outer plane of atoms, in line with a site of Se along the normal, with 1 Se at 2.24 Å.", "largest_moments_μB": ["P 1.66", "Se 0.13"], "Bader_charges_e": ["P +0.30"], "one_electron_levels_in_the_gap_eV": {"HSE06": ["2.59: up, empty, 55% on Ga, 33% on Se, 12% on P", "1.71 (×2): down, empty, 73% on P, 15% on Se, 13% on Ga", "2.70: down, empty, 60% on Ga, 34% on Se, 6% on P"], "r²SCAN+rVV10 with spin–orbit coupling": ["1.17: empty", "1.20: empty", "2.18: empty", "2.30: empty"]}, "charge_correction_eV": 0.77, "nearest_atoms": ["P 0.00 0.00 4.31", "Se 0.00 0.00 2.07", "Ga 0.00 -2.42 1.16", "Ga 2.10 1.21 1.16", "Ga -2.10 1.21 1.16"], "next_states_found": [{"higher_by_eV": {"HSE06": 0.27}, "net_spin_μB": 0, "structure": "One P lies 1.47 Å beyond the sheet's outer plane of atoms, bridging two atoms, with 2 Se at 2.34 Å."}, {"higher_by_eV": {"HSE06": 0.5}, "net_spin_μB": 0, "structure": "One P lies 0.80 Å beyond the sheet's outer plane of atoms, bridging two atoms, with 1 Se at 2.22 Å and 1 Ga at 2.30 Å. Of the host's atoms, these have drawn apart: Ga–Se from 2.47 to 3.70 Å."}]}, {"charge": 0, "method": "HSE06", "net_spin_μB": 1, "structure": "One Se lies 0.46 Å outwards and 0.94 Å sideways from a site of Se, with 1 P at 2.23 Å and 2 Ga at 2.50 Å. From it, that site's other neighbours are 1 Ga at 3.55 Å. One P lies 1.07 Å outwards and 1.19 Å sideways from a site of Se, with 1 Se at 2.23 Å and 1 Ga at 2.33 Å. The sheet bends by 0.2 Å across the cell.", "largest_moments_μB": ["P 0.70", "Se 0.06"], "Bader_charges_e": ["Se -0.58", "P -0.07"], "one_electron_levels_in_the_gap_eV": {"HSE06": ["0.13: up, filled, 42% on P, 37% on Se, 21% on Ga", "0.02: down, filled, 54% on Se, 33% on Ga, 14% on P", "2.12: down, empty, 56% on P, 23% on Se, 21% on Ga"], "r²SCAN+rVV10 with spin–orbit coupling": ["0.02: filled", "0.06: filled", "0.12: filled", "0.61: empty", "2.50 (×2): empty"]}, "nearest_atoms": ["Se -0.01 1.07 2.97", "P 0.01 -1.07 3.59", "Ga 0.00 -2.19 1.56", "Ga 1.92 1.37 1.41", "Ga -1.93 1.37 1.40", "Se 1.99 -3.38 2.46", "Se -1.98 3.61 2.42", "Se -2.00 -3.37 2.46", "Se 1.97 3.61 2.43", "Se 3.74 0.12 2.50", "Se -3.76 0.12 2.50"], "next_states_found": [{"higher_by_eV": {"HSE06": 0.02}, "net_spin_μB": 1, "structure": "One Se lies 1.05 Å outwards and 1.06 Å sideways from a site of Se, with 1 P at 2.18 Å and 1 Ga at 2.44 Å. From it, that site's other neighbours are 2 Ga at 3.61 Å. One P lies 0.52 Å outwards and 1.05 Å sideways from a site of Se, with 1 Se at 2.18 Å and 2 Ga at 2.43 Å."}, {"higher_by_eV": {"HSE06": 0.58}, "net_spin_μB": 1, "structure": "One P lies 2.06 Å beyond the sheet's outer plane of atoms, leaning from its nearest atom, with 1 Se at 2.22 Å."}]}, {"charge": -1, "method": "HSE06", "net_spin_μB": 0, "structure": "One Se lies 1.17 Å outwards and 1.11 Å sideways from a site of Se, with 1 P at 2.22 Å and 1 Ga at 2.38 Å. From it, that site's other neighbours are 2 Ga at 3.68 Å. One P lies 0.42 Å outwards and 0.97 Å sideways from a site of Se, with 1 Se at 2.22 Å and 2 Ga at 2.33 Å. The sheet bends by 0.2 Å across the cell.", "Bader_charges_e": ["Se -0.55", "P -0.38"], "one_electron_levels_in_the_gap_eV": {"HSE06": ["0.02: filled, 63% on Se, 35% on Ga", "0.08 (×2): filled, 64% on Se, 36% on Ga", "0.61 (×2): filled, 50% on Se, 26% on Ga, 24% on P"], "r²SCAN+rVV10 with spin–orbit coupling": ["0.02 (×2): filled", "0.07 (×4): filled", "0.60 (×2): filled", "0.69 (×2): filled"]}, "charge_correction_eV": 0.75, "nearest_atoms": ["Se 0.00 -1.04 3.77", "P 0.00 1.04 2.99", "Ga 1.80 1.25 1.52", "Ga -1.80 1.25 1.52", "Ga 0.00 -2.25 1.72", "Se -1.97 3.56 2.45", "Se 1.97 3.56 2.45", "Se -2.02 -3.46 2.50", "Se 2.02 -3.46 2.50", "Se -3.76 0.06 2.54", "Se 3.76 0.06 2.54", "Ga 0.00 -2.03 -0.78"], "next_states_found": [{"higher_by_eV": {"HSE06": 1.07}, "net_spin_μB": 0, "structure": "One Se lies 0.42 Å outwards and 0.93 Å sideways from a site of Se, with 1 P at 2.23 Å and 2 Ga at 2.44 Å. From it, that site's other neighbours are 1 Ga at 3.39 Å. One P lies 1.12 Å outwards and 1.20 Å sideways from a site of Se, with 1 Se at 2.23 Å and 1 Ga at 2.27 Å. The sheet bends by 0.2 Å across the cell."}]}], "lowest_neutral_shapes_of_the_search": [{"method": "r²SCAN+rVV10, roughly, in the small cell", "above_the_lowest_eV": 0.0, "net_spin_μB": 1, "structure": "One Se lies 1.09 Å outwards and 1.06 Å sideways from a site of Se, with 1 P at 2.18 Å and 1 Ga at 2.44 Å. From it, that site's other neighbours are 2 Ga at 3.62 Å. One P lies 0.52 Å outwards and 1.04 Å sideways from a site of Se, with 1 Se at 2.18 Å and 2 Ga at 2.42 Å."}, {"method": "r²SCAN+rVV10, roughly, in the small cell", "above_the_lowest_eV": 0.04, "net_spin_μB": 1, "structure": "One Se lies 0.47 Å outwards and 0.94 Å sideways from a site of Se, with 1 P at 2.22 Å and 2 Ga at 2.49 Å. From it, that site's other neighbours are 1 Ga at 3.50 Å. One P lies 1.09 Å outwards and 1.19 Å sideways from a site of Se, with 1 Se at 2.22 Å and 1 Ga at 2.32 Å."}, {"method": "r²SCAN+rVV10, roughly, in the small cell", "above_the_lowest_eV": 0.42, "net_spin_μB": 1, "structure": "One P lies 2.04 Å beyond the sheet's outer plane of atoms, leaning from its nearest atom, with 1 Se at 2.22 Å."}, {"method": "r²SCAN+rVV10, roughly, in the small cell", "above_the_lowest_eV": 0.46, "net_spin_μB": 3, "structure": "One P lies 3.07 Å beyond the sheet's outer plane of atoms, in line with a site of Ga along the normal, with 3 Se at 3.76 Å. No covalent bond's length joins the P to the sheet."}], "the_same_neutral_atoms_as_another_defect": {"lower_by_eV": {"HSE06": 1.12, "r²SCAN+rVV10": 1.19}, "method": "HSE06", "net_spin_μB": 1, "structure": "One Se lies 1.89 Å outwards and 0.17 Å sideways from a site of Se, with 1 P at 2.17 Å. From it, that site's other neighbours are 3 Ga at 3.66 and 3.83 (×2) Å. One P lies 0.27 Å inwards from a site of Se, with 1 Se at 2.17 Å and 3 Ga at 2.38 (×2) and 2.42 Å."}, "run_times": ["r²SCAN+rVV10 single point in our DFT code (48 atoms): 17 s on 4 vCPUs (AMD EPYC).", "r²SCAN+rVV10 rough relaxations of the search, up to eight in turn, in our DFT code, 18 runs (49 atoms): 67 to 9,697 s each on 4 vCPUs (AMD EPYC 9755).", "relaxations with a learned potential, and not DFT (49 atoms): 5 s on one shared H100.", "r²SCAN+rVV10 single point in our DFT code, 6 runs (144 to 145 atoms): 64 to 461 s each on 16 vCPUs (AMD EPYC, AMD EPYC 9755).", "r²SCAN+rVV10 relaxation in our DFT code, 11 runs (145 atoms): 251 to 978 s each on 16 vCPUs (AMD EPYC 9755).", "HSE06 single point in our DFT code (144 atoms): 14 s on one H200.", "HSE06 relaxation in our DFT code, 12 runs (145 atoms): 16 to 41 s each on one H100.", "r²SCAN+rVV10 search for a lower electronic state in our DFT code, 6 runs (145 atoms): 446 to 1,079 s each on 16 vCPUs (AMD EPYC 9755).", "HSE06 search for a lower electronic state in our DFT code, 7 runs (145 atoms): 44 to 68 s each on one H100.", "screened hybrid single point in our DFT code (144 atoms): 48 s on one H200.", "screened hybrid single point with a search for a lower electronic state in our DFT code, 4 runs (145 atoms): 67 to 146 s each on one H100.", "rev-vdW-DF2 single point in our DFT code (144 atoms): 47 s on 16 vCPUs (AMD EPYC).", "rev-vdW-DF2 relaxation with a search for a lower electronic state in our DFT code, 4 runs (145 atoms): 357 to 612 s each on 16 vCPUs (AMD EPYC 9755).", "r²SCAN+rVV10 spin–orbit single point in our DFT code (144 atoms): 16 s on one H200.", "r²SCAN+rVV10 spin–orbit single point with a search for a lower electronic state in our DFT code, 4 runs (145 atoms): 18 to 50 s each on one H100."]}